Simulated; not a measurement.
{"formula": "SrCd3Cl8", "space_group": "R-3m", "property": "refractive index and optical absorption", "method": {"name": "r²SCAN+rVV10 by independent particles, moved to HSE06's gap, without excitons, local fields, phonons or spin–orbit coupling", "program": "dft", "known_error": "In our tests on 54 crystals with direct gaps over 1.2 eV, it missed the refractive index measured below the gap by 3% on average, while Abbe numbers were about a quarter too high, and absorption near the edge was often only half the measured."}, "notes": ["Local fields would lower the index and the absorption most for light polarised perpendicular to its layers. In our tests on four layered semiconductors, that index less the one within the layers was 0.2 to 0.6 too high, so a large birefringence may be half the real one, and a small one many times too small or of the wrong sign.", "The onsets rest on HSE06's gap, which is too narrow in such halides, and leave out excitons, which lower a real edge and so take back part of that error. In our tests on five, that gap lay from 1.5 eV under the measured edge of absorption to 0.3 above it.", "The remaining notes are on the crystal's structure and ground state.", "The gap of a halide in r²SCAN+rVV10 is typically 25 to 35% too narrow, by our tests."], "structure": {"cell": {"a": 7.949, "c": 17.243}, "sites": [["Sr", "3a", 0, 0, 0], ["Cd", "9e", 0.5, 0, 0], ["Cl", "6c", 0, 0, 0.2504], ["Cl", "18h", 0.1542, 0.8458, 0.5838]], "relaxed_in": "r²SCAN+rVV10", "starting_structure": "a calculated one from the Alexandria database"}, "values": {"refractive_index_at_long_wavelengths": 1.79, "electronic_permittivity": 3.22, "refractive_index_at_589_nm": 1.82, "refractive_index_at_589_nm_by_polarisation": {"across c": 1.84, "along c": 1.8}, "birefringence_at_long_wavelengths": 0.04, "birefringence_at_589_nm": 0.042, "abbe_number": 38, "onset_of_direct_absorption_at_1_per_μm_eV": 5.0, "onset_above_band_gap_eV": 0.18, "onset_of_direct_absorption_at_10_per_μm_eV": 5.85, "direct_absorption_at_589_nm_per_μm": 0, "efficiency_of_an_ideal_solar_cell_0.5_μm_thick_by_direct_absorption_percent": 0.0}, "ground_state": {"method": "r²SCAN+rVV10", "program": "dft", "energy_above_hull_meV_per_atom": 48, "magnetic_order": "none"}, "notes_on_the_results": {"notes": ["Every transition is moved up by 0.83 eV, which makes the least direct gap 4.82 eV, as in HSE06. That is also its band gap.", "The transition across r²SCAN+rVV10's least direct gap, at Γ, is forbidden or nearly so: its Kane energy 2|p|²/m is under 0.01 eV. The first transition at that point whose mean Kane energy is 1 eV or more lies 0.12 eV higher.", "Some polarisation reaches 1 per μm at 4.95 eV, and at 5.35 eV all of them do, a spread of 0.40 eV. By axis, it is first reached at 5.35 eV across c and 4.95 eV along c.", "Up to 12 eV, the mean ε₂, smoothed by 0.1 eV, has peaks of 4.8 at 8.1 eV, 5.3 at 8.6 eV and 4.9 at 11.1 eV."]}, "run_times": {"this_property": ["HSE06 single point with band energies (12 atoms, 3×3×3 k-mesh, bands at 3 k-points): 36 s on 16 vCPUs (Intel Xeon).", "r²SCAN+rVV10 single point with independent-particle optics (12 atoms, 4×4×4 k-mesh, 125 bands, k·p interpolation between the k-points): 97 s on 4 vCPUs (Intel Xeon).", "r²SCAN+rVV10 single point with independent-particle optics (12 atoms, 4×4×4 k-mesh, 1 k-point for the optics, 34 empty bands): 32 s on 4 vCPUs (Intel Xeon).", "Together these used 18 vCPU-minutes."]}}